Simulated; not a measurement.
{"formula": "LiGeSbSe3", "space_group": "P3m1", "property": "Mössbauer parameters", "of": {"nucleus": "121Sb"}, "method": {"name": "r²SCAN", "program": "dft", "known_error": "In our tests its isomer shifts missed 16 measured ones by 0.5 mm/s on average, and its quadrupole couplings missed 83 measured ones of various elements, three of them Sb's, by 10% in the median."}, "notes": ["The parameters are for atoms at rest. Velocities are for the γ ray of 37.13 keV. The coupling is eQVzz, for the ground level's tabulated quadrupole moment Q of −543 mb (Stone, IAEA, INDC(NDS)-0833, 2021).", "The isomer shift is against InSb, from the density at the nucleus by a straight line that is fitted to the measured shifts of 16 sites. In our tests that line put InSb itself at +0.47 mm/s, and not at zero. How well it ranks similar crystals hasn't been tested.", "Spin–orbit coupling is left out, which can move the gradients at and beside Sb. In our tests it moved some heavy elements' by next to nothing, and Bi's in Bi₂Se₃ by over half.", "The remaining notes are on the crystal's structure and ground state.", "With spin–orbit coupling a gap in r²SCAN is usually too narrow, so it needn't be nearer the real one than the gap without."], "caution": "The crystal's structure or ground state is in some doubt; see the notes after the results.", "structure": {"cell": {"a": 4.007, "c": 10.026}, "sites": [["Li", "1a", 0, 0, 0], ["Ge", "1b", "1/3", "2/3", 0.3118], ["Sb", "1c", "2/3", "1/3", 0.6759], ["Se", "1a", 0, 0, 0.5093], ["Se", "1b", "1/3", "2/3", 0.8499], ["Se", "1c", "2/3", "1/3", 0.1741]], "relaxed_in": "r²SCAN", "starting_structure": "a calculated one, made by putting other elements into a structure from the Materials Project or the Crystallography Open Database and relaxing it with the learned potential PET-OMat"}, "values": {"sites": {"Sb": {"isomer_shift_mm_per_s": -8.02, "quadrupole_coupling_mm_per_s": -0.77, "Vzz_1e21_V_per_m2": 1.75, "asymmetry": 0, "Vzz_axis": "along c"}}}, "ground_state": {"method": "r²SCAN", "program": "dft", "energy_above_hull_meV_per_atom": 64, "magnetic_order": "none"}, "notes_on_the_results": {"notes": ["By Löwdin's projections, Sb's valence shell holds 1.95 s and 2.41 p electrons, of which the p orbital along the axis of Vzz holds 0.79 electrons, and the two across it 0.81 each on average. These counts move charge from anions to cations, so they compare only between sites with like neighbours, and to about 0.03 electron. In our tests an imbalance of under 0.2 electron followed the gradient poorly. In a few test crystals an s electron was worth about −19 mm/s of shift, and a p electron +1.", "The remaining notes are on the crystal's structure and ground state.", "Without spin–orbit coupling, a narrow gap in r²SCAN of a compound of Sb, Te, Hg or Tl can be too wide as well as too narrow."]}, "run_times": {"this_property": ["r²SCAN single point with electric field gradients (6 atoms, 243 k-points): 13 s on 4 vCPUs (Intel Xeon).", "r²SCAN single point (6 atoms, 243 k-points): 13 s on 4 vCPUs (Intel Xeon).", "Together these used 1.7 vCPU-minutes."]}}